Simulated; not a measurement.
{"step": "CH2NH2* → CH2NH* + H*", "face": "Co(0001)", "about": "Part of a network of reactions for the thermal atomic layer deposition of Co on itself. The slab was cut from the crystal at rev-vdW-DF2's lattice (a = 2.478, c = 4.003 Å), and is 6.0 Å thick, with its lowest 50% of atoms held. It's a magnet in rev-vdW-DF2, with up to 1.7 μB on an atom, and the learned potentials that proposed its structures take no spin. In rev-vdW-DF2's tests of this slab with Cl, CO and an adatom, a finer k-mesh than the energies' moved an energy of adsorption by up to 0.02 eV (1.2%), a wider cell (where the site was the same) by 0.01 eV (0.7%), and more held layers by 0.02 eV (0.9%), where the percentages are of those energies' mean size. r²SCAN+rVV10 makes the clean slab a stronger magnet than rev-vdW-DF2 does (1.80 μB an atom against 1.67), and can stand apart on it: counted from CH₄ and H₂, it puts a C atom 0.67 eV higher, against at most 0.13 on the pure metals without spin.", "method": "Plane-wave PAW DFT in our DFT code. rev-vdW-DF2 made the structures and vibrations, from starts that learned potentials proposed, and r²SCAN+rVV10, optB88-vdW and RPBE are single points on those structures. optB88-vdW is close kin to rev-vdW-DF2, so their agreement shows little, and RPBE has no dispersion, so it binds large fragments too weakly. A star marks what is adsorbed. Each fragment is alone in its cell on a clean face, where a film that grows is crowded and rough. Energies are electronic, with no zero-point energy unless they say so. The slab is Co64, with its lowest 32 atoms held, in a cell of 0.85 nm² by 22.5 Å, with a dipole correction. Its k-mesh is 2×2 shifted for structures and 3×3 shifted for energies, which are extrapolated from a Gaussian smearing of 0.2 eV. Each energy had a search for lower electronic states. rev-vdW-DF2's also tested for a magnet, and the other methods have spin only where it found one. Wavenumbers are with the slab held still, so by the reduced mass the stretch of a bond to one of its atoms is too low, by up to about half where that atom is much the lighter. Reactants and products are each at their lowest found, and apart, from runs that aren't among those timed here. Atoms count as bonded within 1.22 times the sum of their covalent radii plus 0.1 Å, and hollows of different stacking aren't told apart.", "search": "The learned potential PET-MAD began 18 scans and 40 guesses with the bonds half made, and refined the lowest, which it also tried at 24 other places. Another learned potential climbed from 32 copies of the lowest tops. DFT tried 4 of the lowest paths, and a lower one may exist. Moves between sites and conformers are taken to be faster than the step. One calculator jumped between all these structures, which is the likely cause of any warning on its trajectory's energy.", "known_errors": ["Against 15 barriers of small molecules on Ru, Rh, Ir and NiAl, derived from measurements (three are those of functionals that match molecular beams, one of them RPBE), the mean absolute error was 0.41 eV (46% of the mean size) in rev-vdW-DF2, 0.50 (55%) in r²SCAN+rVV10, 0.35 (39%) in optB88-vdW and 0.16 (18%) in RPBE. On average rev-vdW-DF2 put the 7 from the gas 0.56 eV (77%) too low, the 5 splittings on the surface 0.29 eV (31%) too low and the 3 recombinations 0.28 eV (22%) too high. In rev-vdW-DF2, 29 differences between them of over 0.2 eV (0.87 on average) were 58% off, and 86% had the right sign. So rev-vdW-DF2 missed our pass mark (0.2 eV and 25%, with differences under 50% off and 85% right in sign). RPBE met it. Trends between faces are barely tested. No measured case had a halogen, a precursor or a large ligand, or was on Mo or a silicide.", "A random 162 steps were searched again on PET-MAD alone, about three times as hard and from another seed. In rev-vdW-DF2 its top was over 0.1 eV lower (about 14% of a typical barrier) in 24, and that much higher in 11. Only 10 of the lower ones were converged saddles that lead to the products, and those were at most 0.5 eV lower.", "As a test of the program alone, VASP made r²SCAN+rVV10 single points on the same structures for 1099 steps of smaller fragments without spin. Its barriers differed from our DFT code's by a mean 0.004 eV (0.6% of their mean size), and by at most 0.03."], "outcome": "The top is a saddle that was converged on DFT's forces, with a negative curvature along its mode. DFT relaxations from its two sides gave the structures before and after it. Those could stop at 0.05 eV/Å, so either may be a shelf and no true minimum.", "top_above_the_reactants_eV": {"rev-vdW-DF2": 1.04, "r²SCAN+rVV10": 1.01, "optB88-vdW": 1.1, "RPBE": 1.07, "range": "0.09 eV, 9% of their mean size (0.09 eV without RPBE)"}, "reaction_energy_eV": {"rev-vdW-DF2": -0.25, "r²SCAN+rVV10": -0.34, "optB88-vdW": -0.2, "RPBE": -0.12, "range": "0.22 eV, 97% of their mean size (0.14 eV without RPBE)", "signs": "agree"}, "rates": {"about": "By transition-state theory, at kT/h over the highest in free energy of the top and the two sides, with no tunnelling, diffusion or count of equivalent paths. Where two fragments meet, a constant is per site, and is to be multiplied by both coverages. The adsorbate's atoms vibrate harmonically on a rigid slab, with imaginary modes and those under 50 cm⁻¹ raised to that, which understates the entropy of what is loosely bound.", "°C": [200, 300, 400], "forward": {"rev-vdW-DF2_zero_point_change_to_the_top_eV": -0.23, "rev-vdW-DF2_prefactor_over_the_top_at_300_°C_per_s": "7.3e+12", "log10_rate_constant_per_s": {"rev-vdW-DF2": [4.2, 5.8, 6.9], "r²SCAN+rVV10": [4.5, 6.0, 7.1], "optB88-vdW": [3.6, 5.2, 6.4], "RPBE": [3.9, 5.5, 6.7], "range": [0.9, 0.8, 0.7], "range_without_RPBE": [0.9, 0.8, 0.7]}}, "backward": {"rev-vdW-DF2_zero_point_change_to_the_top_eV": -0.1, "rev-vdW-DF2_prefactor_over_the_top_at_300_°C_per_s": "3.0e+13", "log10_rate_constant_per_s": {"rev-vdW-DF2": [0.7, 3.1, 4.7], "r²SCAN+rVV10": [0.0, 2.4, 4.1], "optB88-vdW": [0.6, 2.9, 4.6], "RPBE": [1.7, 3.8, 5.3], "range": [1.7, 1.4, 1.2], "range_without_RPBE": [0.7, 0.7, 0.6]}}}, "in_rev-vdW-DF2": {"apart": {"CH2NH2*": "C to 2 Co; N to 1 Co", "CH2NH*": "C to 2 Co; H to 1 Co; N to 2 Co", "H*": "H to 3 Co"}, "along_the_path": {"before": {"eV_against_the_top_on_the_structures_mesh": -1.05, "parting_N4–H5_Å": 1.02, "bonded": "C to 2 Co; N to 1 Co"}, "top": {"eV_against_the_top_on_the_structures_mesh": 0.0, "parting_N4–H5_Å": 1.47, "bonded": "C to 3 Co; N to 1 Co; H to 1 Co"}, "after": {"eV_against_the_top_on_the_structures_mesh": -1.24, "parting_N4–H5_Å": 2.79, "bonded": "C to 2 Co; H to 1 Co; N to 2 Co; H to 3 Co"}}, "at_the_top": {"bonds_to_the_slab_Å": {"C1–Co(s)": [2.13, 2.17, 2.26], "N4–Co(s)": [2.01], "H5–Co(s)": [1.69]}, "own_bonds_Å": {"C1–H2": 1.14, "C1–H3": 1.12, "C1–N4": 1.4, "N4–H6": 1.03}, "bader_charge_e": -0.37, "bader_charges_e": {"C1": 0.1, "H2": 0.03, "H3": 0.04, "N4": -0.96, "H5": 0.04, "H6": 0.37}, "work_function_eV": {"clean": 5.21, "with_it": 4.68}, "d_band_centre_of_the_bonded_atoms_when_clean_eV": -1.39, "moment_of_the_cell_μB": {"clean": 106.89, "with_it": 105.66}, "largest_move_of_a_slab_atom_Å": 0.12, "wavenumbers_cm-1": "1189i 118 152 251 305 352 549 619 738 985 1032 1150 1184 1229 1311 2569 2779 3340", "structure_Å": "C1 0.00 0.00 1.70; H2 -0.93 -0.61 1.92; H3 0.91 -0.54 2.07; N4 -0.12 1.32 2.12; H5 -0.95 2.16 1.24; H6 0.75 1.74 2.47; Co(s) 0.08 1.43 0.12; Co(s) 1.33 -0.73 0.03; Co(s) -1.18 -0.74 0.03"}}, "run_times": ["a search for a fragment's poses with the learned potential PET-MAD (70 atoms): 150 s on 16 vCPUs (Intel Xeon).", "a search for a step's saddles with the learned potential PET-MAD (70 atoms): 1,090 s on 16 vCPUs (Intel Xeon).", "rev-vdW-DF2 search for a saddle and its ends in our DFT code, with the learned potential PET-MAD choosing the steps, 2 runs (70 atoms): 811 to 3,367 s each on 16 vCPUs (AMD EPYC, Intel Xeon).", "rev-vdW-DF2 relaxation of a slab in our DFT code (64 atoms): 82 s on 16 vCPUs (Intel Xeon).", "rev-vdW-DF2 single point on a slab in our DFT code, with a search for lower electronic states, 3 runs (64 to 70 atoms): 138 to 493 s each on 16 vCPUs (Intel Xeon).", "r²SCAN+rVV10 single point on a slab in our DFT code, with a search for lower electronic states, 2 runs (64 to 70 atoms): 241 to 621 s each on 16 vCPUs (AMD EPYC, Intel Xeon).", "optB88-vdW single point on a slab in our DFT code, with a search for lower electronic states, 2 runs (64 to 70 atoms): 216 to 277 s each on 16 vCPUs (AMD EPYC, Intel Xeon).", "RPBE single point on a slab in our DFT code, with a search for lower electronic states, 2 runs (64 to 70 atoms): 124 to 432 s each on 16 vCPUs (AMD EPYC, Intel Xeon).", "searches for saddles and their ends with a learned potential, and not DFT (70 atoms): 14 s on one shared H100.", "rev-vdW-DF2 force constants of an adsorbate by finite differences in our DFT code (70 atoms): 857 s on 16 vCPUs (Intel Xeon)."]}